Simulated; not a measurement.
{"step": "SiBr2I* → SiBr2* + I*", "face": "TaSi₂(10-12)", "about": "Part of a network of reactions for the thermal atomic layer deposition of TaSi2 on itself. The slab was cut from the crystal at rev-vdW-DF2's lattice (a = 4.800, c = 6.586 Å), and is 7.6 Å thick, with its lowest 52% of atoms held and Si outermost. In rev-vdW-DF2 it had the lowest surface energy of 24 endings of 6 low-index faces that aren't polar, each in its smallest cell, at chemical potentials midway between those of the film's equilibria with its two neighbouring solids. In rev-vdW-DF2's tests of this slab with Cl, CO and an adatom, a finer k-mesh than the energies' moved an energy of adsorption by up to 0.009 eV (0.6%), a wider cell (where the site was the same) by 0.01 eV (0.7%), and more held layers by 0.06 eV (3.8%), where the percentages are of those energies' mean size.", "method": "Plane-wave PAW DFT in our DFT code. rev-vdW-DF2 made the structures and vibrations, from starts that learned potentials proposed, and r²SCAN+rVV10, optB88-vdW and RPBE are single points on those structures. optB88-vdW is close kin to rev-vdW-DF2, so their agreement shows little, and RPBE has no dispersion, so it binds large fragments too weakly. A star marks what is adsorbed. Each fragment is alone in its cell on a clean face, where a film that grows is crowded and rough. Energies are electronic, with no zero-point energy unless they say so. The slab is Ta27Si60, with its lowest 45 atoms held, in a cell of 1.53 nm² by 25 Å, with a dipole correction. Its k-mesh is 2×2 shifted for structures and 3×3 shifted for energies, which are extrapolated from a Gaussian smearing of 0.2 eV. Each energy had a search for lower electronic states. rev-vdW-DF2's also tested for a magnet, and the other methods have spin only where it found one. Wavenumbers are with the slab held still, so by the reduced mass the stretch of a bond to one of its atoms is too low, by up to about half where that atom is much the lighter. Reactants and products are each at their lowest found, and apart, from runs that aren't among those timed here. Atoms count as bonded within 1.22 times the sum of their covalent radii plus 0.1 Å, and hollows of different stacking aren't told apart.", "search": "The learned potential PET-MAD began 18 scans and 40 guesses with the bonds half made, and refined the lowest, which it also tried at 24 other places. Another learned potential climbed from 32 copies of the lowest tops. DFT tried 4 of the lowest paths, and a lower one may exist. Moves between sites and conformers are taken to be faster than the step. One calculator jumped between all these structures, which is the likely cause of any warning on its trajectory's energy.", "known_errors": ["Against 15 barriers of small molecules on Ru, Rh, Ir and NiAl, derived from measurements (three are those of functionals that match molecular beams, one of them RPBE), the mean absolute error was 0.41 eV (46% of the mean size) in rev-vdW-DF2, 0.50 (55%) in r²SCAN+rVV10, 0.35 (39%) in optB88-vdW and 0.16 (18%) in RPBE. On average rev-vdW-DF2 put the 7 from the gas 0.56 eV (77%) too low, the 5 splittings on the surface 0.29 eV (31%) too low and the 3 recombinations 0.28 eV (22%) too high. In rev-vdW-DF2, 29 differences between them of over 0.2 eV (0.87 on average) were 58% off, and 86% had the right sign. So rev-vdW-DF2 missed our pass mark (0.2 eV and 25%, with differences under 50% off and 85% right in sign). RPBE met it. Trends between faces are barely tested. No measured case had a halogen, a precursor or a large ligand, or was on Mo or a silicide.", "A random 162 steps were searched again on PET-MAD alone, about three times as hard and from another seed. In rev-vdW-DF2 its top was over 0.1 eV lower (about 14% of a typical barrier) in 24, and that much higher in 11. Only 10 of the lower ones were converged saddles that lead to the products, and those were at most 0.5 eV lower.", "As a test of the program alone, VASP made r²SCAN+rVV10 single points on the same structures for 1099 steps of smaller fragments without spin. Its barriers differed from our DFT code's by a mean 0.004 eV (0.6% of their mean size), and by at most 0.03."], "outcome": "The top is a saddle that was converged on DFT's forces, with a negative curvature along its mode. DFT relaxations from its two sides gave the structures before and after it. Those could stop at 0.05 eV/Å, so either may be a shelf and no true minimum.", "top_above_the_reactants_eV": {"rev-vdW-DF2": 0.08, "r²SCAN+rVV10": 0.08, "optB88-vdW": 0.08, "RPBE": 0.11, "range": "0.03 eV, of values near zero (0.00 eV without RPBE)"}, "reaction_energy_eV": {"rev-vdW-DF2": -0.37, "r²SCAN+rVV10": -0.42, "optB88-vdW": -0.39, "RPBE": -0.16, "range": "0.26 eV, 78% of their mean size (0.05 eV without RPBE)", "signs": "agree"}, "rates": {"about": "By transition-state theory, at kT/h over the highest in free energy of the top and the two sides, with no tunnelling, diffusion or count of equivalent paths. Where two fragments meet, a constant is per site, and is to be multiplied by both coverages. The adsorbate's atoms vibrate harmonically on a rigid slab, with imaginary modes and those under 50 cm⁻¹ raised to that, which understates the entropy of what is loosely bound.", "°C": [200, 300, 400], "forward": {"rev-vdW-DF2_zero_point_change_to_the_top_eV": -0.01, "rev-vdW-DF2_prefactor_over_the_top_at_300_°C_per_s": "3.1e+12", "log10_rate_constant_per_s": {"rev-vdW-DF2": [11.7, 11.8, 11.9], "r²SCAN+rVV10": [11.7, 11.9, 12.0], "optB88-vdW": [11.7, 11.8, 11.9], "RPBE": [11.4, 11.6, 11.8], "range": [0.3, 0.3, 0.2], "range_without_RPBE": [0.0, 0.1, 0.1]}}, "backward": {"rev-vdW-DF2_zero_point_change_to_the_top_eV": -0.01, "rev-vdW-DF2_prefactor_over_the_top_at_300_°C_per_s": "5.5e+12", "log10_rate_constant_per_s": {"rev-vdW-DF2": [8.0, 8.9, 9.5], "r²SCAN+rVV10": [7.6, 8.5, 9.2], "optB88-vdW": [7.8, 8.7, 9.3], "RPBE": [10.0, 10.5, 10.8], "range": [2.4, 2.0, 1.6], "range_without_RPBE": [0.4, 0.4, 0.3]}}}, "in_rev-vdW-DF2": {"apart": {"SiBr2I*": "Si to 1 Ta; I to 1 Si and 1 Ta", "SiBr2*": "Si to 1 Si and 1 Ta", "I*": "I to 1 Si and 2 Ta"}, "along_the_path": {"before": {"eV_against_the_top_on_the_structures_mesh": -0.08, "parting_Si2–I4_Å": 2.71, "bonded": "Si to 1 Ta; I to 1 Si and 1 Ta"}, "top": {"eV_against_the_top_on_the_structures_mesh": 0.0, "parting_Si2–I4_Å": 3.28, "bonded": "Si to 1 Ta; I to 1 Si and 1 Ta"}, "after": {"eV_against_the_top_on_the_structures_mesh": -0.12, "parting_Si2–I4_Å": 4.21, "bonded": "Si to 1 Si and 1 Ta; I to 1 Si and 1 Ta"}}, "at_the_top": {"bonds_to_the_slab_Å": {"Si2–Ta(s)": [2.51], "I4–Si(s)": [2.83], "I4–Ta(s)": [3.04]}, "own_bonds_Å": {"Br1–Si2": 2.26, "Si2–Br3": 2.26}, "bader_charge_e": -0.54, "bader_charges_e": {"Br1": -0.63, "Si2": 1.09, "Br3": -0.63, "I4": -0.38}, "work_function_eV": {"clean": 4.94, "with_it": 5.02}, "d_band_centre_of_the_bonded_atoms_when_clean_eV": 0.62, "largest_move_of_a_slab_atom_Å": 0.18, "wavenumbers_cm-1": "48i 23 27 36 51 79 87 88 121 155 387 428", "structure_Å": "Br1 0.00 0.00 3.09; Si2 0.96 1.54 1.73; Br3 2.49 2.48 3.10; I4 -1.26 3.96 1.77; Ta(s) 0.88 1.61 -0.78; Ta(s) -0.53 4.53 -1.12; Si(s) -3.01 3.42 -0.39"}}, "notes_on_the_results": {"doubts": ["I* moves an atom of the slab by 1.39 Å, so it doesn't simply lie on the face as that was cut."]}, "run_times": ["a search for a fragment's poses with the learned potential PET-MAD (91 atoms): 702 s on 16 vCPUs (Intel Xeon).", "a search for a step's saddles with the learned potential PET-MAD (91 atoms): 1,132 s on 16 vCPUs (Intel Xeon).", "rev-vdW-DF2 search for a saddle and its ends in our DFT code, with the learned potential PET-MAD choosing the steps, 2 runs (91 atoms): 450 to 2,185 s each on 16 vCPUs (Intel Xeon).", "rev-vdW-DF2 relaxation of a slab in our DFT code (87 atoms): 36 s on 16 vCPUs (AMD EPYC).", "rev-vdW-DF2 single point on a slab in our DFT code, with a search for lower electronic states, 3 runs (87 to 91 atoms): 24 to 619 s each on 16 vCPUs (AMD EPYC, Intel Xeon).", "r²SCAN+rVV10 single point on a slab in our DFT code, with a search for lower electronic states, 2 runs (87 to 91 atoms): 135 to 344 s each on 16 vCPUs (AMD EPYC, Intel Xeon).", "optB88-vdW single point on a slab in our DFT code, with a search for lower electronic states, 2 runs (87 to 91 atoms): 43 to 59 s each on 16 vCPUs (AMD EPYC).", "RPBE single point on a slab in our DFT code, with a search for lower electronic states, 2 runs (87 to 91 atoms): 48 to 75 s each on 16 vCPUs (AMD EPYC, Intel Xeon).", "searches for saddles and their ends with a learned potential, and not DFT (91 atoms): 18 s on one shared H100.", "rev-vdW-DF2 force constants of an adsorbate by finite differences in our DFT code (91 atoms): 455 s on 16 vCPUs (AMD EPYC)."]}